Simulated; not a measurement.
{"film": "organosilicate glass (SiCOH) with one methyl group to three Si", "guest": "Zr", "method": "Plane-wave PAW DFT in our DFT code, at Γ, in fixed periodic cells with one added atom of the guest. Many starts were proposed by a learned potential, and r²SCAN found every structure here, with a cutoff of 330 eV, coarse grids and a held total spin. Energies are single points at those structures, with a free spin and the program's search for lower electronic states, in r²SCAN, r²SCAN+rVV10 and PBEsol at 570 eV, and in HSE06 and DD-PBE0 at 510 eV. (The cutoffs are smooth, and the program's warnings quote their upper ends, 10% higher.) Another method may prefer another site, spin or path than r²SCAN's. DD-PBE0 is PBE0 with 1/ε∞ of exact exchange, here 0.48. A full shell with a wide gap was tested for a magnetic state only in r²SCAN. There is no spin–orbit coupling, and no thermal or zero-point term. A cell's highest filled and lowest empty Kohn–Sham levels are given where they lie at the guest, shifted for its images, which can put them outside the gap.", "cells": "The film is modelled by 5 periodic cells, with no surface, which were chosen from 12 for a low energy and a wide gap. Each was built from chosen groups, with no dangling bond, by Wooten, Winer and Weaire's bond switching on our own rough springs, at a chosen 1.72 g/cm³, so its chemistry is assumed, and a deposited film has more defects. The learned potential PET-MAD-S 1.6 then relaxed each, with or without a brief anneal, and kept whichever of 60 or more local disturbances lowered it, and r²SCAN+rVV10 relaxed it to zero stress. This record uses 3 of them.", "check_against_measurements": "We found no measured energy of solution or charge level to check these against. Ten ions' bonds in silica, two silicate glasses and As₂Se₃ were a mean of 3.7% from those in X-ray absorption, and mostly too long, which missed our mark of 3%. The measured ions have compensating charges nearby, which these lack, and six are in a glass of another composition.", "known_errors": "Cells scatter by a median 0.14 eV, and in 10 trials another seed's first search moved the stablest energy by a mean of 0.15 eV (each about 6% of a typical one), and at worst by 0.65 eV. In cells four times as large, 9 energies at charge +1 moved by a mean of 0.02 eV (about 1%), 16 at +2 by 0.10 eV (2%), and 10 at higher charges by 0.25 eV (5%), and at worst by 0.53 eV. About a tenth of charged sites have a potential that is centred away from the guest, and can be further off. VASP's r²SCAN, at the same structures, differed from 21 energies of solution by a mean of 0.04 eV (1.5%). A search twice as hard found a site over 0.1 eV lower for 16 of 81 charges, and ended that much higher for 3. Real films have rarer and deeper sites, and other defects, than a few small cells do, and their density may differ.", "film_alone": {"atoms_in_a_cell": {"Si": 30, "C": 10, "O": 55, "H": 30}, "density_g_per_cm3": 1.79, "r²SCAN_permittivity_at_Γ_as_a_median_of_three_cells": {"static": 3.27, "optical": 2.07}, "gap_at_Γ_eV": {"r²SCAN": 6.36, "r²SCAN+rVV10": 6.22, "PBEsol": 5.68, "HSE06": 7.25, "DD-PBE0": 10.12}}, "definitions": "An energy of solution is that of moving one atom from its own crystal (hcp Zr, relaxed in each semilocal method on a dense mesh), or from the vacuum, to the lowest site found in a cell. Any electrons go to or from the middle of that method's gap. A real contact sets another Fermi level, and each eV higher adds the charge × 1 eV, so a negative energy needn't mean that the metal dissolves. A charge is the whole cell's, and needn't be the guest's oxidation state. Its images are corrected by Kumagai and Oba's scheme. Charges from 0 to +2 were tried. A learned potential relaxed over 100 starts in a cell, in its voids and its bonds, and at each charge r²SCAN relaxed the lowest few and some others. The guest replaces no atom, so a slow reaction with the film could end lower. A charge has values only if r²SCAN leaves no loose electron, hole or spin in the film in at least half of the cells, though the film's own bonds may take up or give a pair of electrons. A level under 0 or over the gap lies in a band. Two of the film's atoms count as bonded up to 0.33 Å over their covalent radii's sum, unless both are Si, Ge, B or P and they share two or more N, O or C neighbours. A bond is listed as broken or made only if their distance also changes by over 0.5 Å, and a metal's contacts with metals, Si or Ge aren't listed.", "stablest_charge_at_mid-gap": {"r²SCAN": "+1", "r²SCAN+rVV10": "+1", "PBEsol": "+1", "HSE06": "+1", "DD-PBE0": "+2"}, "its_mean_energy_of_solution_eV": {"from_the_free_atom": {"r²SCAN": -3.76, "r²SCAN+rVV10": -4.2, "PBEsol": -4.83, "HSE06": -3.94, "DD-PBE0": -4.01}}, "references'_moments_μB": {"the_free_atom": 4.0}, "mean_charge_levels_over_the_valence_edge_eV": {"r²SCAN": {"+2/+1": 2.7, "+1/0": 3.52}, "r²SCAN+rVV10": {"+2/+1": 2.7, "+1/0": 3.53}, "PBEsol": {"+2/+1": 2.53, "+1/0": 3.17}, "HSE06": {"+2/+1": 3.49, "+1/0": 4.24}, "DD-PBE0": {"+2/+1": 5.25, "+1/0": 6.05}}, "methods_agree_on": {"the_stablest_charge": false, "the_sign_from_its_crystal": true, "the_sign_from_the_free_atom": true}, "by_charge": {"0": {"mean_from_its_crystal_eV": {"r²SCAN": 2.24, "r²SCAN+rVV10": 2.18, "PBEsol": 2.29}, "mean_from_the_free_atom_eV": {"r²SCAN": -3.43, "r²SCAN+rVV10": -3.78, "PBEsol": -4.5, "HSE06": -3.32, "DD-PBE0": -2.83}, "r²SCAN_lowest_sites": {"cell 1": {"from_its_crystal_eV": 2.13, "film's_bonds_changed": {"broken": {"Si–O": 2, "C–H": 1}, "made": {"Si–Si": 1}}, "neighbours_Å": "H 1.90, O 1.94, O 1.97, C 2.22, O 2.62", "cell's_moment_μB": 0, "highest_filled_level": {"over_the_film's_valence_edge_eV": 1.53, "share_on_the_guest": 0.09}, "lowest_empty_level": {"over_the_film's_valence_edge_eV": 5.75, "share_on_the_guest": 0.63}, "atoms_within_3.6_Å_of_the_guest_xyz": "H -1.06 -0.09 -1.57; O 0.64 -1.68 0.72; O 1.50 1.07 0.71; C -1.78 0.66 1.15; O 1.31 0.73 -2.16; H -2.47 0.94 0.34; H -1.54 1.56 1.73; O 0.99 -1.86 -2.50; Si -2.53 -0.59 2.24; Si 3.08 1.17 1.01; Si 1.42 -3.08 0.87"}, "cell 2": {"from_its_crystal_eV": 2.24, "film's_bonds_changed": {"broken": {"Si–O": 2}}, "neighbours_Å": "O 1.99, O 2.03, O 2.19, O 2.20, O 2.44, Si 2.56", "guest's_Bader_charge_e": 2.24, "cell's_moment_μB": 0, "highest_filled_level": {"over_the_film's_valence_edge_eV": 3.93, "share_on_the_guest": 0.32}, "lowest_empty_level": {"over_the_film's_valence_edge_eV": 5.85, "share_on_the_guest": 0.51}}, "cell 3": {"from_its_crystal_eV": 2.36, "film's_bonds_changed": {"broken": {"Si–O": 2}}, "neighbours_Å": "O 1.97, O 2.04, O 2.14, O 2.22, O 2.43, Si 2.56", "guest's_Bader_charge_e": 2.24, "cell's_moment_μB": 0, "highest_filled_level": {"over_the_film's_valence_edge_eV": 4.14, "share_on_the_guest": 0.31}, "lowest_empty_level": {"over_the_film's_valence_edge_eV": 6.12, "share_on_the_guest": 0.53}, "atoms_within_3.6_Å_of_the_guest_xyz": "O -1.38 -1.13 0.85; O 1.13 -1.01 -1.37; O 0.64 2.02 0.29; O -0.50 1.11 -1.86; O 1.77 -0.49 1.59; Si -1.00 2.29 -0.58; Si -1.13 -2.56 1.53; O 0.48 -2.78 1.66; H -1.47 -1.86 -2.39; Si -0.77 0.34 -3.28; Si 1.81 -0.74 -2.79; Si 3.13 0.46 1.44; Si 1.75 -2.02 2.32"}}}, "+1": {"mean_from_the_free_atom_eV": {"r²SCAN": -3.76, "r²SCAN+rVV10": -4.2, "PBEsol": -4.83, "HSE06": -3.94, "DD-PBE0": -3.82}, "r²SCAN_lowest_sites": {"cell 1": {"charge_correction_in_that_eV": 0.51, "film's_bonds_changed": {"broken": {"Si–O": 1}}, "neighbours_Å": "O 1.92, O 2.21, O 2.26, O 2.37, O 2.42, O 2.47", "guest's_Bader_charge_e": 2.19, "cell's_moment_μB": 1.0, "guest's_Hirshfeld_moment_μB": 0.83, "highest_filled_level": {"over_the_film's_valence_edge_eV": 2.39, "share_on_the_guest": 0.71}, "lowest_empty_level": {"over_the_film's_valence_edge_eV": 4.26, "share_on_the_guest": 0.65}}, "cell 2": {"from_its_crystal_eV": 1.85, "charge_correction_in_that_eV": 0.53, "film's_bonds_changed": {"broken": {"Si–O": 2}}, "guest's_Bader_charge_e": 2.54, "cell's_moment_μB": 1.0, "guest's_Hirshfeld_moment_μB": 0.27, "highest_filled_level": {"over_the_film's_valence_edge_eV": 2.25, "share_on_the_guest": 0.2}, "lowest_empty_level": {"over_the_film's_valence_edge_eV": 3.66, "share_on_the_guest": 0.35}, "atoms_within_3.6_Å_of_the_guest_xyz": "O -1.07 -0.07 1.58; O 0.39 1.79 -0.82; O 0.23 -1.32 -1.72; O -1.72 0.18 -1.41; O 1.94 0.96 0.85; O 1.54 -1.35 1.44; Si -1.56 -1.53 -1.78; Si 1.78 2.27 -0.17; Si 2.79 -0.25 1.58; O -2.66 2.02 0.15; Si 1.44 -2.47 -1.86; Si -2.98 1.24 -1.23; Si -2.29 -0.37 2.64; O 2.75 -1.58 -1.51"}, "cell 3": {"from_its_crystal_eV": 1.78, "charge_correction_in_that_eV": 0.5, "film's_bonds_changed": {"broken": {"Si–O": 2}}, "guest's_Bader_charge_e": 2.5, "cell's_moment_μB": 1.0, "guest's_Hirshfeld_moment_μB": 0.31, "highest_filled_level": {"over_the_film's_valence_edge_eV": 2.26, "share_on_the_guest": 0.23}, "lowest_empty_level": {"over_the_film's_valence_edge_eV": 3.75, "share_on_the_guest": 0.34}, "atoms_within_3.6_Å_of_the_guest_xyz": "O 1.02 -0.87 -1.43; O -1.73 -0.84 0.48; O 0.46 2.10 0.22; O -0.76 1.14 -1.75; O 1.71 -0.23 1.53; O 0.22 -2.17 1.29; Si -1.07 2.48 -0.68; Si -1.44 -2.21 1.30; Si 1.55 -1.80 2.18; Si 1.68 -0.50 -2.87; Si 3.08 0.70 1.37; Si -1.00 0.52 -3.29; H -1.65 -1.74 -2.56; O 3.55 0.48 -0.14"}}}, "+2": {"mean_from_its_crystal_eV": {"r²SCAN": 2.39, "r²SCAN+rVV10": 2.17, "PBEsol": 2.27}, "mean_from_the_free_atom_eV": {"r²SCAN": -3.28, "r²SCAN+rVV10": -3.78, "PBEsol": -4.51, "HSE06": -3.81, "DD-PBE0": -4.01}, "r²SCAN_lowest_sites": {"cell 1": {"from_its_crystal_eV": 2.57, "charge_correction_in_that_eV": 1.89, "film's_bonds_changed": {"broken": {"Si–O": 2}}, "guest's_Bader_charge_e": 2.67, "cell's_moment_μB": 0, "highest_filled_level": {"over_the_film's_valence_edge_eV": -1.44, "share_on_the_guest": 0.01}, "lowest_empty_level": {"over_the_film's_valence_edge_eV": 2.66, "share_on_the_guest": 0.11}, "atoms_within_3.6_Å_of_the_guest_xyz": "O 1.70 -0.66 0.51; O -0.63 -1.41 -1.12; O -1.21 -0.63 1.68; O 0.41 1.97 -1.08; O -0.02 1.51 1.86; O -1.93 1.12 -0.93; Si -0.73 0.42 2.89; Si -1.06 2.16 -1.87; Si -1.99 -2.00 -1.85; Si 2.92 -1.43 1.32; O -3.21 -1.13 -1.08"}, "cell 2": {"from_its_crystal_eV": 2.14, "charge_correction_in_that_eV": 1.85, "film's_bonds_changed": {"broken": {"Si–O": 1}}, "guest's_Bader_charge_e": 2.33, "cell's_moment_μB": 0, "highest_filled_level": {"over_the_film's_valence_edge_eV": -0.02, "share_on_the_guest": 0.27}, "lowest_empty_level": {"over_the_film's_valence_edge_eV": 2.57, "share_on_the_guest": 0.63}}, "cell 3": {"from_its_crystal_eV": 2.46, "charge_correction_in_that_eV": 1.97, "film's_bonds_changed": {"broken": {"Si–O": 1}}, "neighbours_Å": "O 1.89, O 2.18, O 2.21, O 2.21, O 2.24, O 2.27, O 2.40", "guest's_Bader_charge_e": 2.68, "cell's_moment_μB": 0, "highest_filled_level": {"over_the_film's_valence_edge_eV": -0.77, "share_on_the_guest": 0.0}, "lowest_empty_level": {"over_the_film's_valence_edge_eV": 2.57, "share_on_the_guest": 0.64}, "atoms_within_3.6_Å_of_the_guest_xyz": "O -0.94 -0.73 -1.46; O -0.99 1.93 0.27; O 0.88 1.66 -1.17; O 0.75 -1.54 1.41; O 2.01 0.50 0.84; O 1.78 -0.52 -1.31; O -1.53 -0.72 1.71; Si 2.55 1.02 -0.86; Si -0.37 2.73 -1.09; Si 2.32 -0.95 1.59; Si -0.67 -2.12 2.09; Si -1.27 -0.65 -3.08; Si -1.49 2.56 1.75; O -0.18 2.32 2.64; H -1.26 -3.37 0.08"}}}}, "doubts": ["The cells are too small for a higher charge, which may be stabler."], "run_times": ["the guest's starting places, by geometry alone, 3 runs: 11 to 14 s each on 4 vCPUs (AMD EPYC 9755).", "relaxations with a learned potential, and not DFT, 18 runs (126 atoms): 3 to 28 s each on one shared H100.", "relaxations at each charge, in r²SCAN at the searches' cutoff, in our DFT code, 3 runs (126 atoms): 136 to 151 s each on one H100.", "single points in r²SCAN, then r²SCAN+rVV10, then PBEsol, with the search for lower states, in our DFT code, 12 runs (125 to 126 atoms): 50 to 393 s each on 8 vCPUs (AMD EPYC, AMD EPYC 9755, Intel Xeon).", "single points in HSE06, then DD-PBE0, with the search for lower states, in our DFT code, 3 runs (125 atoms): 14 to 23 s each on one H200.", "single points in HSE06, then DD-PBE0, with the search for lower states, in our DFT code, 9 runs (126 atoms): 29 to 47 s each on one H100.", "relaxations of the film with the guest taken out, in r²SCAN at the searches' cutoff, in our DFT code, 3 runs (125 atoms): 488 to 667 s each on 4 vCPUs (AMD EPYC 9755).", "the free atom in r²SCAN, in our DFT code (1 atoms): 1,480 s on 8 vCPUs (AMD EPYC 9755).", "the free atom in r²SCAN+rVV10, in our DFT code (1 atoms): 1,393 s on 8 vCPUs (AMD EPYC 9755).", "the free atom in PBEsol, in our DFT code (1 atoms): 1,204 s on 8 vCPUs (AMD EPYC 9755).", "the free atom in HSE06, in our DFT code (1 atoms): 2,988 s on 8 vCPUs (AMD EPYC 9755).", "the free atom in DD-PBE0, in our DFT code (1 atoms): 3,509 s on 8 vCPUs (AMD EPYC 9755).", "the guest's own crystal, relaxed in r²SCAN, in our DFT code (2 atoms): 22 s on 8 vCPUs (AMD EPYC 9755).", "the guest's own crystal, relaxed in r²SCAN+rVV10, in our DFT code (2 atoms): 23 s on 8 vCPUs (AMD EPYC 9755).", "the guest's own crystal, relaxed in PBEsol, in our DFT code (2 atoms): 19 s on 8 vCPUs (AMD EPYC 9755)."]}